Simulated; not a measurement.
{"formula": "Ag2SnSiTe4", "space_group": "Fmm2", "property": "piezoelectric response", "method": {"name": "r²SCAN+rVV10, from the Berry phases and stresses of strained cells, the Born charges and the vibrations at Γ, at 0 K, with the response to a field in r²SCAN", "program": "dft", "known_error": "In our tests of r²SCAN on three crystals like wurtzite, d₃₃ was 2 to 20% from the measured one, and a soft crystal's coefficients, or those whose electrons' and atoms' parts largely cancel, can be much further off."}, "notes": ["The coefficients are the independent ones of one domain, in Voigt's notation, with x along a and y in the plane of a and b. e is for a held strain, and d for a free crystal. Both change sign in the inverted crystal.", "The values leave out spin–orbit coupling.", "The remaining notes are on the crystal's structure and ground state.", "r²SCAN+rVV10 puts Cu's and Ag's filled d levels too high, so such a compound's gap is typically 0.6 to 1.1 eV too narrow, and can close."], "caution": "Some of these results are doubtful; see the notes after them.", "structure": {"cell": {"a": 8.393, "b": 10.128, "c": 11.712}, "sites": [["Ag", "8b", 0.25, 0.25, 0], ["Sn", "4a", 0, 0, 0.2207], ["Si", "4a", 0, 0, 0.7647], ["Te", "8c", 0, 0.2112, 0.6557], ["Te", "8d", 0.2421, 0, 0.8972]], "relaxed_in": "r²SCAN+rVV10", "starting_structure": "a calculated one from the Alexandria database"}, "values": {"largest_longitudinal_e_C_per_m2": 0.28, "largest_longitudinal_d_pC_per_N": 10.1, "largest_shear_d_pC_per_N": 25.7, "size_of_hydrostatic_d_pC_per_N": 1.6, "largest_longitudinal_g_mV_m_per_N": null, "largest_thickness_coupling_k2_percent": null, "largest_shear_thickness_coupling_k2_percent": null, "largest_clamped_film_e31f_C_per_m2": 0.29, "largest_harvesting_figure_GPa": 0.76, "e_C_per_m2": {"e15": 0.26, "e24": 0.27, "e31": 0.05, "e32": 0.18, "e33": 0.04}, "d_pC_per_N": null, "elastic_constants_GPa": {"C11": 47.6, "C12": 21.5, "C13": 26.8, "C22": 115, "C23": 34.0, "C33": 40.8, "C44": 11.4, "C55": 10.0, "C66": 9.7}}, "ground_state": {"method": "r²SCAN+rVV10", "program": "dft", "energy_above_hull_meV_per_atom": 71, "magnetic_order": "none"}, "notes_on_the_results": {"notes": ["Strain coefficients, for a free crystal, as calculated but too unsure to count: d₁₅ = 25.7, d₂₄ = 23.4, d₃₁ = 0.8, d₃₂ = 1.6 and d₃₃ = −0.8 pC/N.", "The longitudinal e is largest in size along (x, y, z) = (0.00, 0.80, 0.59), at +0.28 C/m². Of that, +0.61 comes from the electrons with the atoms held, and −0.33 from the atoms' shifts, to which the vibration at 354 cm⁻¹ (90% Si, by kinetic energy) gives −0.19.", "The coupling k² of a plate's longitudinal thickness vibration is too unsure to count as a result, since a strain or a vibration is so soft that a small error in its stiffness would change it by more than a quarter. A shear thickness vibration's k² is too unsure to count as a result, since a small error in the forces would change it by more than a quarter.", "In a film that its substrate holds in the plane, the transverse coefficient e₃₁,f, which is the charge on its faces for a stretch in the plane, is up to 0.29 C/m² in size, with the film's normal along (x, y, z) = (0.00, 0.79, 0.62). With that normal, e₃₁,f is −0.29 C/m² for a stretch along (x, y, z) = (0.00, −0.62, 0.79), against −0.10 for one across that. Of the −0.29, −0.77 comes from the electrons with the atoms held, and +0.48 from the atoms' shifts, to which the vibration at 354 cm⁻¹ (90% Si, by kinetic energy) gives +0.27. The harvesting figure e₃₁,f²/ε is up to 0.76 GPa, with the normal along (x, y, z) = (0.79, 0.00, 0.62), where e₃₁,f is 0.28 C/m² in size and the film's relative permittivity is 12.0.", "The strain coefficients d are too unsure to count one by one, since together they would change by more than a quarter with C₁₁, C₂₂, … C₆₆ each 1 GPa stiffer and the vibrations stiffer by their likely error. Most of that change comes from the vibrations, the lowest of which is at 19 cm⁻¹. So stiffened, a plate's largest voltage coefficient g would be 53.6 mV m/N. The largest longitudinal d is less sensitive, and is 10.1 pC/N in size, with the field along (x, y, z) = (0.82, 0.00, 0.57). The largest shear coefficient is less sensitive, and is 25.7 pC/N in size, with the field along a. The hydrostatic coefficient, which is the polarisation that an equal pressure on all sides gives, is less sensitive, and is 1.6 pC/N in size. For a field along the polar axis, in whichever sense gives the larger result, the least of the three principal strain coefficients is −0.8 pC/N. That is no further from zero than its error of 0.8 pC/N, so its sign isn't settled.", "Those oversensitive figures came out as follows: the longitudinal k² 1.0%, the shear k² 5.6% and a plate's largest g 91.5 mV m/N.", "A run warned that its k-mesh is coarse for the Berry phase, since the states at two neighbouring points overlap by only 0.71. So e and the figures that follow from it may be off, by an amount that we haven't tested.", "The lowest vibration at Γ, at 19 cm⁻¹, is too near zero to tell whether the crystal would distort."]}, "run_times": {"this_property": ["r²SCAN+rVV10 finite-difference Γ-point phonons with their ground state (8 atoms, 192 k-points): 2.8 min on 16 vCPUs (Intel Xeon).", "r²SCAN DFPT permittivity and Born charges with their ground state (8 atoms, 192 k-points, 864-point k-mesh for the density and further k-points of its own for the field's response): 4.8 min on 16 vCPUs (AMD EPYC).", "r²SCAN+rVV10 single point with Berry-phase polarisation (8 atoms, 7×7×7 k-mesh): 67 s on 4 vCPUs (Intel Xeon).", "r²SCAN+rVV10 single point with Berry-phase polarisation, 6 runs (8 atoms, 7×7×7 k-mesh): 17 to 36 s each on 16 vCPUs (Intel Xeon), summing to 2.6 min.", "Together these used 2.8 vCPU-hours."]}}